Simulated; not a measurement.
{"formula": "C12H11BrN2O", "space_group": "P-1", "property": "refractive index and optical absorption", "method": {"name": "r²SCAN+rVV10 by independent particles, moved to HSE06's gap, without excitons, local fields, phonons or spin–orbit coupling", "program": "dft", "known_error": "In our tests on three crystals of molecules or rare-gas atoms the refractive index was 6 to 9% too high, partly because their relaxed cells are denser than the measured ones."}, "notes": ["Local fields, which are strong in a molecule or a molecular ion, would lower the index most along its bonds, and can halve the birefringence, though they hardly changed a carbonate's.", "The onsets rest on HSE06's gap, which is too narrow in such crystals, and leave out excitons, which lower a real edge and so take back much of that error, or reverse it. In our two tests, that gap lay 0.3 and 0.4 eV above the measured edge of absorption.", "Coordinates of k are in the reciprocal axes of the conventional cell.", "The remaining notes are on the crystal's structure and ground state.", "In a crystal of molecules, the gap in r²SCAN+rVV10 was typically 35 to 45% narrower than by G₀W₀ in our tests."], "values": {"refractive_index_at_long_wavelengths": 1.88, "electronic_permittivity": 3.65, "refractive_index_at_589_nm": 2.01, "refractive_index_at_589_nm_by_polarisation": {"at 42° from c": 1.55, "at 38° from a": 1.88, "at 49° from c": 2.61}, "birefringence_at_long_wavelengths": 0.758, "birefringence_at_589_nm": 1.05, "abbe_number": 6.7, "onset_of_direct_absorption_at_1_per_μm_eV": 3.04, "onset_above_band_gap_eV": 0.12, "onset_of_direct_absorption_at_10_per_μm_eV": 3.06, "direct_absorption_at_589_nm_per_μm": 0, "efficiency_of_an_ideal_solar_cell_0.5_μm_thick_by_direct_absorption_percent": 3.9}, "structure": {"cell": {"a": 7.581, "b": 8.906, "c": 8.584, "alpha": 96.39, "beta": 108.57, "gamma": 89.74}, "sites": [["C", "2i", 0.0248, 0.2493, 0.0168], ["C", "2i", 0.0687, 0.1397, 0.892], ["C", "2i", 0.2072, 0.004, 0.7382], ["C", "2i", 0.2443, 0.1157, 0.8689], ["C", "2i", 0.2858, 0.293, 0.5302], ["C", "2i", 0.272, 0.8329, 0.5439], ["C", "2i", 0.3568, 0.4134, 0.652], ["C", "2i", 0.3347, 0.6324, 0.3507], ["C", "2i", 0.407, 0.2095, 0.4668], ["C", "2i", 0.4271, 0.1896, 0.9654], ["C", "2i", 0.402, 0.7533, 0.4749], ["C", "2i", 0.4546, 0.5478, 0.2864], ["H", "2i", 0.0504, 0.3652, -0.0038], ["H", "2i", 0.1128, 0.232, 0.1414], ["H", "2i", 0.1208, 0.7647, -0.0088], ["H", "2i", 0.1383, 0.2648, 0.485], ["H", "2i", 0.1254, 0.7979, 0.4867], ["H", "2i", 0.1868, 0.6036, 0.3064], ["H", "2i", 0.3546, 0.1143, 0.3725], ["H", "2i", 0.425, 0.3118, 0.9612], ["H", "2i", 0.4667, 0.1692, 0.0953], ["H", "2i", 0.4032, 0.453, 0.192], ["H", "2i", 0.4654, 0.8549, 0.0851], ["O", "2i", 0.0229, 0.9629, 0.6862], ["N", "2i", 0.0635, 0.9495, 0.2141], ["N", "2i", 0.3277, 0.9363, 0.6678], ["Br", "2i", 0.1905, 0.5287, 0.7391]], "relaxed_in": "r²SCAN+rVV10", "starting_structure": "a measured one from the Crystallography Open Database"}, "ground_state": {"method": "r²SCAN+rVV10", "program": "dft", "energy_above_hull_meV_per_atom": 306, "magnetic_order": "none"}, "notes_on_the_results": {"notes": ["Every transition is moved up by 0.68 eV, which makes the least direct gap 3.04 eV, as in HSE06. The band gap in HSE06 is 2.92 eV, and without phonons nothing is absorbed between the two.", "The transition across r²SCAN+rVV10's least direct gap, at a point near k = (−0.5, 0.37, 0.07), is allowed: its Kane energy 2|p|²/m is 1.48 eV, as a mean over polarisations.", "Some polarisation reaches 1 per μm at 3.04 eV, and at 4.19 eV all of them do, a spread of 1.16 eV. The first polarisation lies at 52° from a and the last at 23° from c, 77° apart. In between, the strongest absorption falls back to 0.00 per μm, at 3.92 eV.", "Up to 10 eV, the mean ε₂, smoothed by 0.1 eV, has 5 peaks, of which the lowest in energy and the most prominent are 6.0 at 3.4 eV, 1.7 at 4.8 eV, 2.7 at 6.2 eV and 2.5 at 8.8 eV.", "The mean indices, the absorption, its onsets and the efficiency are from n and k averaged over the three principal polarisations, whose permittivities are the eigenvalues of the complex tensor. The electronic permittivity is the mean of those eigenvalues in the static limit, and so needn't be the mean index squared.", "Sunlight (AM1.5G) offers 2.3 mA/cm² above the band gap of 2.92 eV, of which a film 500 nm thick on a mirror, with no reflection at its front, absorbs 1.6 by direct transitions. With only the radiative loss of a perfect absorber with that gap, a film's efficiency would be 3.9%.", "At photon energies where a polarisation has a negative ε₁ and an ε₂ under 0.05, it reflects light and hardly absorbs it, so its k counts as zero in the absorption, the onsets and the efficiency.", "The remaining notes are on the crystal's structure and ground state.", "Its volume ends 8% smaller than in the measured structure from which it began. The calculation leaves out thermal and zero-point expansion."]}, "run_times": {"this_property": ["HSE06 single point with band energies (54 atoms, 3×3×3 k-mesh, bands at 8 k-points): 27 s on 32 vCPUs (AMD EPYC).", "r²SCAN+rVV10 single point with independent-particle optics (54 atoms, 36 k-points, 18-point k-mesh for the optics, 214 bands, k·p interpolation between the k-points): 29 s on 16 vCPUs (AMD EPYC).", "r²SCAN+rVV10 single point with independent-particle optics (54 atoms, 36 k-points, 1 k-point for the optics, 71 empty bands): 35 s on 16 vCPUs (AMD EPYC).", "Together these used 31 vCPU-minutes."]}}